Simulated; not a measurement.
{"series": "H, at the dangling bond that H111 leaves in a stack of SiO₂ on Si(001) (model 3), and in stacks of the same bonding, by the channel's share of Ge", "what_changes": "the channel's share of Ge", "about": "These values are gathered from the members' own records, and the series may have further members that aren't given here. A pair of members is compared in the methods that have both. The methods disagree on it if two put it in opposite orders, each by more than any stated margin, and it's otherwise too close to tell if one is within that margin. Signs are counted likewise. A percentage is null where the mean size is within the margin. Agreement between methods doesn't show that they're right.", "quantities": [{"quantity": "the binding energy against the free atoms or radicals, in eV, with the Fermi level at mid-gap in the material that each member names", "methods_and_checks": [{"for": ["0%: a dangling bond on Si, backed by two Si and one O, with Si"], "about": "Plane-wave PAW DFT, with waves that fade out about a cutoff of 510 eV and end at 561, the one k-point (¼, ¼, ¼) and 0.01 eV of Gaussian smearing. The meta-GGA r²SCAN and the screened hybrid HSE06 each relaxed all the atoms, at a fixed lattice. The learned potential PET-MAD proposed the forms. Each defect is in its lowest held charge, and a group such as OH is whole unless a note says otherwise. A layer's band edges are calculated apart, in the same functional on a k-mesh, and lined up by the potential at its inner atoms. They are the bulk material's, and lack a thin layer's confinement, though a monolayer's are those of the lone sheet. A crystal's have r²SCAN's shift from spin–orbit coupling, which nothing else has, and a glass's lie in the tails of its bands. Against 10 measured activation energies of H₂'s reaction with dangling bonds and of the H's loss, with zero-point terms, HSE06 was 0.35 eV off on average (16% of their size). That missed our marks, but beat predicting no change between like cases. The others' mean misses were: HISS 0.36 eV (17%), r²SCAN 0.39 eV (18%). At the Si and Ge of a channel, its barriers counted from H₂ in the gas were on average 0.33 eV too low (21%), and its energies to free an H atom 0.48 eV too high (18%). Some of the measured barriers count from H₂ dissolved in the oxide, which could move that first error by 0.1 eV (6%) either way. Those are all in Si, SiGe, SiC or SiO₂, and no other material's, passivant's or step's energy was checked. r²SCAN's anharmonic X–H stretches were on average 2.6% from 12 measured ones, some of them on free surfaces. That failed our check, as it did no better between like cases than predicting no change. Against 10 measured levels of dangling bonds at Si and SiC under SiO₂, HSE06 was 0.58 eV off on average (28% of the gap). That failed our check, as it did no better between like cases than predicting no change. On Si its +1/0 levels were on average 0.31 eV too low (28%), and its 0/−1 levels 0.13 eV too high (12%). On SiC those of a C adatom over a second-layer C, which may not be the measured centre, were 2.01 eV too high (62%). Against 46 measured levels of main-group defects in bulk crystals, placed in the middle of such stacks' channels, HSE06 gave a value for 43, and was 0.13 eV off on average (7% of the gap). That missed our marks, but beat predicting no change between like cases. Against 24 measured levels of transition metals placed likewise, HSE06 was 0.18 eV off on average (13% of the gap). That passed our check. Against 9 measured levels in insulators, which are less surely assigned, HSE06 gave a value for 7, and was 0.54 eV off on average (8% of the insulator's calculated gap), mostly too low. That missed our marks, but beat predicting no change between like cases. Against 36 measured valence offsets at insulators, HSE06 was 0.73 eV off on average (36% of their size), mostly too low. That missed our marks, but beat predicting no change between like cases. HSE06's isotropic hyperfine couplings were a median of 22% from 9 measured ones. That missed our marks, but beat predicting no change between like cases. For SiO₂ on Si(001) (model 3), the HSE06 barrier for holes from Si into amorphous SiO₂, as a mean over its interfaces, is 0.69 eV (15%) under the median of 4 laboratories' measurements. For SiO₂ on Si(001) (model 3), the HSE06 barrier for electrons from the valence edge of Si into amorphous SiO₂, as a mean over its interfaces, is 0.55 eV (13%) under the median of 2 laboratories' measurements. On SiO₂ on Si(001) (model 3): The disorder of so small a cell leaves a built-in field of about 0.5 V/nm in the film, in HSE06, which shifts its levels with depth."}, {"for": ["25%: a dangling bond on Si, backed by two Si and one O, with Si₀.₇₅Ge₀.₂₅"], "about": "Plane-wave PAW DFT, with waves that fade out about a cutoff of 510 eV and end at 561, the one k-point (¼, ¼, ¼) and 0.01 eV of Gaussian smearing. The meta-GGA r²SCAN and the screened hybrid HSE06 each relaxed all the atoms, at a fixed lattice. The learned potential PET-MAD proposed the forms. Each defect is in its lowest held charge, and a group such as OH is whole unless a note says otherwise. A layer's band edges are calculated apart, in the same functional on a k-mesh, and lined up by the potential at its inner atoms. They are the bulk material's, and lack a thin layer's confinement, though a monolayer's are those of the lone sheet. A crystal's have r²SCAN's shift from spin–orbit coupling, which nothing else has, and a glass's lie in the tails of its bands. Against 10 measured activation energies of H₂'s reaction with dangling bonds and of the H's loss, with zero-point terms, HSE06 was 0.35 eV off on average (16% of their size). That missed our marks, but beat predicting no change between like cases. The others' mean misses were: HISS 0.36 eV (17%), r²SCAN 0.39 eV (18%). At the Si and Ge of a channel, its barriers counted from H₂ in the gas were on average 0.33 eV too low (21%), and its energies to free an H atom 0.48 eV too high (18%). Some of the measured barriers count from H₂ dissolved in the oxide, which could move that first error by 0.1 eV (6%) either way. Those are all in Si, SiGe, SiC or SiO₂, and no other material's, passivant's or step's energy was checked. r²SCAN's anharmonic X–H stretches were on average 2.6% from 12 measured ones, some of them on free surfaces. That failed our check, as it did no better between like cases than predicting no change. Against 10 measured levels of dangling bonds at Si and SiC under SiO₂, HSE06 was 0.58 eV off on average (28% of the gap). That failed our check, as it did no better between like cases than predicting no change. On Si its +1/0 levels were on average 0.31 eV too low (28%), and its 0/−1 levels 0.13 eV too high (12%). On SiC those of a C adatom over a second-layer C, which may not be the measured centre, were 2.01 eV too high (62%). Against 46 measured levels of main-group defects in bulk crystals, placed in the middle of such stacks' channels, HSE06 gave a value for 43, and was 0.13 eV off on average (7% of the gap). That missed our marks, but beat predicting no change between like cases. Against 24 measured levels of transition metals placed likewise, HSE06 was 0.18 eV off on average (13% of the gap). That passed our check. Against 9 measured levels in insulators, which are less surely assigned, HSE06 gave a value for 7, and was 0.54 eV off on average (8% of the insulator's calculated gap), mostly too low. That missed our marks, but beat predicting no change between like cases. Against 36 measured valence offsets at insulators, HSE06 was 0.73 eV off on average (36% of their size), mostly too low. That missed our marks, but beat predicting no change between like cases. HSE06's isotropic hyperfine couplings were a median of 22% from 9 measured ones. That missed our marks, but beat predicting no change between like cases. On SiO₂ on strained Si₀.₇₅Ge₀.₂₅(001): The disorder of so small a cell leaves a built-in field of about 0.5 V/nm in the film, in HSE06, which shifts its levels with depth. The alloy's order has two planes of pure Si and two of half Ge in turn, which a trend with depth will follow. The three planes beside interface 2 have no Ge."}, {"for": ["50%: a dangling bond on Si, backed by one Ge, one O and one Si, with Si₀.₅Ge₀.₅"], "about": "Plane-wave PAW DFT, with waves that fade out about a cutoff of 510 eV and end at 561, the one k-point (¼, ¼, ¼) and 0.01 eV of Gaussian smearing. The meta-GGA r²SCAN and the screened hybrid HSE06 each relaxed all the atoms, at a fixed lattice. The learned potential PET-MAD proposed the forms. Each defect is in its lowest held charge, and a group such as OH is whole unless a note says otherwise. A layer's band edges are calculated apart, in the same functional on a k-mesh, and lined up by the potential at its inner atoms. They are the bulk material's, and lack a thin layer's confinement, though a monolayer's are those of the lone sheet. A crystal's have r²SCAN's shift from spin–orbit coupling, which nothing else has, and a glass's lie in the tails of its bands. Against 10 measured activation energies of H₂'s reaction with dangling bonds and of the H's loss, with zero-point terms, HSE06 was 0.35 eV off on average (16% of their size). That missed our marks, but beat predicting no change between like cases. The others' mean misses were: HISS 0.36 eV (17%), r²SCAN 0.39 eV (18%). At the Si and Ge of a channel, its barriers counted from H₂ in the gas were on average 0.33 eV too low (21%), and its energies to free an H atom 0.48 eV too high (18%). Some of the measured barriers count from H₂ dissolved in the oxide, which could move that first error by 0.1 eV (6%) either way. Those are all in Si, SiGe, SiC or SiO₂, and no other material's, passivant's or step's energy was checked. r²SCAN's anharmonic X–H stretches were on average 2.6% from 12 measured ones, some of them on free surfaces. That failed our check, as it did no better between like cases than predicting no change. Against 10 measured levels of dangling bonds at Si and SiC under SiO₂, HSE06 was 0.58 eV off on average (28% of the gap). That failed our check, as it did no better between like cases than predicting no change. On Si its +1/0 levels were on average 0.31 eV too low (28%), and its 0/−1 levels 0.13 eV too high (12%). On SiC those of a C adatom over a second-layer C, which may not be the measured centre, were 2.01 eV too high (62%). Against 46 measured levels of main-group defects in bulk crystals, placed in the middle of such stacks' channels, HSE06 gave a value for 43, and was 0.13 eV off on average (7% of the gap). That missed our marks, but beat predicting no change between like cases. Against 24 measured levels of transition metals placed likewise, HSE06 was 0.18 eV off on average (13% of the gap). That passed our check. Against 9 measured levels in insulators, which are less surely assigned, HSE06 gave a value for 7, and was 0.54 eV off on average (8% of the insulator's calculated gap), mostly too low. That missed our marks, but beat predicting no change between like cases. Against 36 measured valence offsets at insulators, HSE06 was 0.73 eV off on average (36% of their size), mostly too low. That missed our marks, but beat predicting no change between like cases. HSE06's isotropic hyperfine couplings were a median of 22% from 9 measured ones. That missed our marks, but beat predicting no change between like cases. For SiO₂ on strained Si₀.₅Ge₀.₅(001), the HSE06 barrier for electrons from Si₀.₅Ge₀.₅ into amorphous SiO₂, as a mean over its interfaces, is 0.70 eV (23%) under one laboratory's measurement. On SiO₂ on strained Si₀.₅Ge₀.₅(001): The disorder of so small a cell leaves a built-in field of about 0.5 V/nm in the film, in HSE06, which shifts its levels with depth."}], "members": [{"member": "0%: a dangling bond on Si, backed by two Si and one O, with Si", "HSE06": 3.33, "HISS": 3.4, "r²SCAN": 3.37}, {"member": "25%: a dangling bond on Si, backed by two Si and one O, with Si₀.₇₅Ge₀.₂₅", "HSE06": 3.33, "HISS": 3.39, "r²SCAN": 3.36}, {"member": "50%: a dangling bond on Si, backed by one Ge, one O and one Si, with Si₀.₅Ge₀.₅", "HSE06": 3.32, "HISS": 3.39, "r²SCAN": 3.35}], "agreement": {"margin": 0.05, "all methods": {"on_each_member's_sign": {"agree": 3, "disagree": 0}, "on_each_pair's_order": {"agree": 0, "disagree": 0, "too_close_to_tell": 3}}, "HISS against HSE06": {"on_each_member's_sign": {"agree": 3, "disagree": 0}, "on_each_pair's_order": {"agree": 0, "disagree": 0, "too_close_to_tell": 3}, "mean_difference": 0.0667, "mean_absolute_difference_as_percent_of_the_mean_size": 2.0, "mean_absolute_difference_in_changes_between_members_as_percent_of_their_mean_size": null}, "r²SCAN against HSE06": {"on_each_member's_sign": {"agree": 3, "disagree": 0}, "on_each_pair's_order": {"agree": 0, "disagree": 0, "too_close_to_tell": 3}, "mean_difference": 0.0333, "mean_absolute_difference_as_percent_of_the_mean_size": 1.0, "mean_absolute_difference_in_changes_between_members_as_percent_of_their_mean_size": null}}}, {"quantity": "the energy that passivation takes up, in eV, with atoms exchanged with their elements and the Fermi level at mid-gap in the material that each member names", "methods_and_checks": [{"for": ["0%: a dangling bond on Si, backed by two Si and one O, with Si"], "about": "Plane-wave PAW DFT, with waves that fade out about a cutoff of 510 eV and end at 561, the one k-point (¼, ¼, ¼) and 0.01 eV of Gaussian smearing. The meta-GGA r²SCAN and the screened hybrid HSE06 each relaxed all the atoms, at a fixed lattice. The learned potential PET-MAD proposed the forms. Each defect is in its lowest held charge, and a group such as OH is whole unless a note says otherwise. A layer's band edges are calculated apart, in the same functional on a k-mesh, and lined up by the potential at its inner atoms. They are the bulk material's, and lack a thin layer's confinement, though a monolayer's are those of the lone sheet. A crystal's have r²SCAN's shift from spin–orbit coupling, which nothing else has, and a glass's lie in the tails of its bands. Against 10 measured activation energies of H₂'s reaction with dangling bonds and of the H's loss, with zero-point terms, HSE06 was 0.35 eV off on average (16% of their size). That missed our marks, but beat predicting no change between like cases. The others' mean misses were: HISS 0.36 eV (17%), r²SCAN 0.39 eV (18%). At the Si and Ge of a channel, its barriers counted from H₂ in the gas were on average 0.33 eV too low (21%), and its energies to free an H atom 0.48 eV too high (18%). Some of the measured barriers count from H₂ dissolved in the oxide, which could move that first error by 0.1 eV (6%) either way. Those are all in Si, SiGe, SiC or SiO₂, and no other material's, passivant's or step's energy was checked. r²SCAN's anharmonic X–H stretches were on average 2.6% from 12 measured ones, some of them on free surfaces. That failed our check, as it did no better between like cases than predicting no change. Against 10 measured levels of dangling bonds at Si and SiC under SiO₂, HSE06 was 0.58 eV off on average (28% of the gap). That failed our check, as it did no better between like cases than predicting no change. On Si its +1/0 levels were on average 0.31 eV too low (28%), and its 0/−1 levels 0.13 eV too high (12%). On SiC those of a C adatom over a second-layer C, which may not be the measured centre, were 2.01 eV too high (62%). Against 46 measured levels of main-group defects in bulk crystals, placed in the middle of such stacks' channels, HSE06 gave a value for 43, and was 0.13 eV off on average (7% of the gap). That missed our marks, but beat predicting no change between like cases. Against 24 measured levels of transition metals placed likewise, HSE06 was 0.18 eV off on average (13% of the gap). That passed our check. Against 9 measured levels in insulators, which are less surely assigned, HSE06 gave a value for 7, and was 0.54 eV off on average (8% of the insulator's calculated gap), mostly too low. That missed our marks, but beat predicting no change between like cases. Against 36 measured valence offsets at insulators, HSE06 was 0.73 eV off on average (36% of their size), mostly too low. That missed our marks, but beat predicting no change between like cases. HSE06's isotropic hyperfine couplings were a median of 22% from 9 measured ones. That missed our marks, but beat predicting no change between like cases. For SiO₂ on Si(001) (model 3), the HSE06 barrier for holes from Si into amorphous SiO₂, as a mean over its interfaces, is 0.69 eV (15%) under the median of 4 laboratories' measurements. For SiO₂ on Si(001) (model 3), the HSE06 barrier for electrons from the valence edge of Si into amorphous SiO₂, as a mean over its interfaces, is 0.55 eV (13%) under the median of 2 laboratories' measurements. On SiO₂ on Si(001) (model 3): The disorder of so small a cell leaves a built-in field of about 0.5 V/nm in the film, in HSE06, which shifts its levels with depth."}, {"for": ["25%: a dangling bond on Si, backed by two Si and one O, with Si₀.₇₅Ge₀.₂₅"], "about": "Plane-wave PAW DFT, with waves that fade out about a cutoff of 510 eV and end at 561, the one k-point (¼, ¼, ¼) and 0.01 eV of Gaussian smearing. The meta-GGA r²SCAN and the screened hybrid HSE06 each relaxed all the atoms, at a fixed lattice. The learned potential PET-MAD proposed the forms. Each defect is in its lowest held charge, and a group such as OH is whole unless a note says otherwise. A layer's band edges are calculated apart, in the same functional on a k-mesh, and lined up by the potential at its inner atoms. They are the bulk material's, and lack a thin layer's confinement, though a monolayer's are those of the lone sheet. A crystal's have r²SCAN's shift from spin–orbit coupling, which nothing else has, and a glass's lie in the tails of its bands. Against 10 measured activation energies of H₂'s reaction with dangling bonds and of the H's loss, with zero-point terms, HSE06 was 0.35 eV off on average (16% of their size). That missed our marks, but beat predicting no change between like cases. The others' mean misses were: HISS 0.36 eV (17%), r²SCAN 0.39 eV (18%). At the Si and Ge of a channel, its barriers counted from H₂ in the gas were on average 0.33 eV too low (21%), and its energies to free an H atom 0.48 eV too high (18%). Some of the measured barriers count from H₂ dissolved in the oxide, which could move that first error by 0.1 eV (6%) either way. Those are all in Si, SiGe, SiC or SiO₂, and no other material's, passivant's or step's energy was checked. r²SCAN's anharmonic X–H stretches were on average 2.6% from 12 measured ones, some of them on free surfaces. That failed our check, as it did no better between like cases than predicting no change. Against 10 measured levels of dangling bonds at Si and SiC under SiO₂, HSE06 was 0.58 eV off on average (28% of the gap). That failed our check, as it did no better between like cases than predicting no change. On Si its +1/0 levels were on average 0.31 eV too low (28%), and its 0/−1 levels 0.13 eV too high (12%). On SiC those of a C adatom over a second-layer C, which may not be the measured centre, were 2.01 eV too high (62%). Against 46 measured levels of main-group defects in bulk crystals, placed in the middle of such stacks' channels, HSE06 gave a value for 43, and was 0.13 eV off on average (7% of the gap). That missed our marks, but beat predicting no change between like cases. Against 24 measured levels of transition metals placed likewise, HSE06 was 0.18 eV off on average (13% of the gap). That passed our check. Against 9 measured levels in insulators, which are less surely assigned, HSE06 gave a value for 7, and was 0.54 eV off on average (8% of the insulator's calculated gap), mostly too low. That missed our marks, but beat predicting no change between like cases. Against 36 measured valence offsets at insulators, HSE06 was 0.73 eV off on average (36% of their size), mostly too low. That missed our marks, but beat predicting no change between like cases. HSE06's isotropic hyperfine couplings were a median of 22% from 9 measured ones. That missed our marks, but beat predicting no change between like cases. On SiO₂ on strained Si₀.₇₅Ge₀.₂₅(001): The disorder of so small a cell leaves a built-in field of about 0.5 V/nm in the film, in HSE06, which shifts its levels with depth. The alloy's order has two planes of pure Si and two of half Ge in turn, which a trend with depth will follow. The three planes beside interface 2 have no Ge."}, {"for": ["50%: a dangling bond on Si, backed by one Ge, one O and one Si, with Si₀.₅Ge₀.₅"], "about": "Plane-wave PAW DFT, with waves that fade out about a cutoff of 510 eV and end at 561, the one k-point (¼, ¼, ¼) and 0.01 eV of Gaussian smearing. The meta-GGA r²SCAN and the screened hybrid HSE06 each relaxed all the atoms, at a fixed lattice. The learned potential PET-MAD proposed the forms. Each defect is in its lowest held charge, and a group such as OH is whole unless a note says otherwise. A layer's band edges are calculated apart, in the same functional on a k-mesh, and lined up by the potential at its inner atoms. They are the bulk material's, and lack a thin layer's confinement, though a monolayer's are those of the lone sheet. A crystal's have r²SCAN's shift from spin–orbit coupling, which nothing else has, and a glass's lie in the tails of its bands. Against 10 measured activation energies of H₂'s reaction with dangling bonds and of the H's loss, with zero-point terms, HSE06 was 0.35 eV off on average (16% of their size). That missed our marks, but beat predicting no change between like cases. The others' mean misses were: HISS 0.36 eV (17%), r²SCAN 0.39 eV (18%). At the Si and Ge of a channel, its barriers counted from H₂ in the gas were on average 0.33 eV too low (21%), and its energies to free an H atom 0.48 eV too high (18%). Some of the measured barriers count from H₂ dissolved in the oxide, which could move that first error by 0.1 eV (6%) either way. Those are all in Si, SiGe, SiC or SiO₂, and no other material's, passivant's or step's energy was checked. r²SCAN's anharmonic X–H stretches were on average 2.6% from 12 measured ones, some of them on free surfaces. That failed our check, as it did no better between like cases than predicting no change. Against 10 measured levels of dangling bonds at Si and SiC under SiO₂, HSE06 was 0.58 eV off on average (28% of the gap). That failed our check, as it did no better between like cases than predicting no change. On Si its +1/0 levels were on average 0.31 eV too low (28%), and its 0/−1 levels 0.13 eV too high (12%). On SiC those of a C adatom over a second-layer C, which may not be the measured centre, were 2.01 eV too high (62%). Against 46 measured levels of main-group defects in bulk crystals, placed in the middle of such stacks' channels, HSE06 gave a value for 43, and was 0.13 eV off on average (7% of the gap). That missed our marks, but beat predicting no change between like cases. Against 24 measured levels of transition metals placed likewise, HSE06 was 0.18 eV off on average (13% of the gap). That passed our check. Against 9 measured levels in insulators, which are less surely assigned, HSE06 gave a value for 7, and was 0.54 eV off on average (8% of the insulator's calculated gap), mostly too low. That missed our marks, but beat predicting no change between like cases. Against 36 measured valence offsets at insulators, HSE06 was 0.73 eV off on average (36% of their size), mostly too low. That missed our marks, but beat predicting no change between like cases. HSE06's isotropic hyperfine couplings were a median of 22% from 9 measured ones. That missed our marks, but beat predicting no change between like cases. For SiO₂ on strained Si₀.₅Ge₀.₅(001), the HSE06 barrier for electrons from Si₀.₅Ge₀.₅ into amorphous SiO₂, as a mean over its interfaces, is 0.70 eV (23%) under one laboratory's measurement. On SiO₂ on strained Si₀.₅Ge₀.₅(001): The disorder of so small a cell leaves a built-in field of about 0.5 V/nm in the film, in HSE06, which shifts its levels with depth."}], "members": [{"member": "0%: a dangling bond on Si, backed by two Si and one O, with Si", "HSE06": -1.07, "HISS": -1.14, "r²SCAN": -1.03}, {"member": "25%: a dangling bond on Si, backed by two Si and one O, with Si₀.₇₅Ge₀.₂₅", "HSE06": -1.06, "HISS": -1.13, "r²SCAN": -1.03}, {"member": "50%: a dangling bond on Si, backed by one Ge, one O and one Si, with Si₀.₅Ge₀.₅", "HSE06": -1.05, "HISS": -1.12, "r²SCAN": -1.01}], "agreement": {"margin": 0.05, "all methods": {"on_each_member's_sign": {"agree": 3, "disagree": 0}, "on_each_pair's_order": {"agree": 0, "disagree": 0, "too_close_to_tell": 3}}, "HISS against HSE06": {"on_each_member's_sign": {"agree": 3, "disagree": 0}, "on_each_pair's_order": {"agree": 0, "disagree": 0, "too_close_to_tell": 3}, "mean_difference": -0.07, "mean_absolute_difference_as_percent_of_the_mean_size": 6.6, "mean_absolute_difference_in_changes_between_members_as_percent_of_their_mean_size": null}, "r²SCAN against HSE06": {"on_each_member's_sign": {"agree": 3, "disagree": 0}, "on_each_pair's_order": {"agree": 0, "disagree": 0, "too_close_to_tell": 3}, "mean_difference": 0.0367, "mean_absolute_difference_as_percent_of_the_mean_size": 3.5, "mean_absolute_difference_in_changes_between_members_as_percent_of_their_mean_size": null}}}]}